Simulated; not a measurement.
{"formula": "C13H16N6O", "space_group": "P-1", "property": "refractive index and optical absorption", "method": {"name": "r²SCAN+rVV10 by independent particles, moved to HSE06's gap, without excitons, local fields, phonons or spin–orbit coupling", "program": "dft", "known_error": "In our tests on three crystals of molecules or rare-gas atoms the refractive index was 6 to 9% too high, partly because their relaxed cells are denser than the measured ones."}, "notes": ["Local fields, which are strong in a molecule or a molecular ion, would lower the index most along its bonds, and can halve the birefringence, though they hardly changed a carbonate's.", "The onsets rest on HSE06's gap, which is too narrow in such crystals, and leave out excitons, which lower a real edge and so take back much of that error, or reverse it. In our two tests, that gap lay 0.3 and 0.4 eV above the measured edge of absorption.", "Coordinates of k are in the reciprocal axes of the conventional cell.", "The remaining notes are on the crystal's structure and ground state.", "In a crystal of molecules, the gap in r²SCAN+rVV10 was typically 35 to 45% narrower than by G₀W₀ in our tests."], "structure": {"cell": {"a": 5.71, "b": 9.93, "c": 12.116, "alpha": 65.33, "beta": 75.73, "gamma": 85.54}, "sites": [["C", "2i", 0.0007, 0.4597, 0.2446], ["C", "2i", 0.0755, 0.6859, 0.7172], ["C", "2i", 0.1399, 0.2278, 0.4267], ["C", "2i", 0.1463, 0.483, 0.3148], ["C", "2i", 0.1699, 0.9032, 0.845], ["C", "2i", 0.2271, 0.5336, 0.8732], ["C", "2i", 0.2506, 0.8936, 0.9608], ["C", "2i", 0.3213, 0.6501, 0.3767], ["C", "2i", 0.3432, 0.8067, 0.7905], ["C", "2i", 0.364, 0.8097, 0.3465], ["C", "2i", 0.4244, 0.2872, 0.6706], ["C", "2i", 0.4718, 0.8009, 0.9627], ["C", "2i", 0.4779, 0.2453, 0.1288], ["H", "2i", -0.0171, 0.8634, 0.8715], ["H", "2i", 0.0067, 0.7382, 0.0831], ["H", "2i", 0.1537, 0.7071, 0.2268], ["H", "2i", 0.1507, 0.0094, 0.5503], ["H", "2i", 0.1774, 0.0178, 0.7768], ["H", "2i", 0.2677, 0.5739, 0.4742], ["H", "2i", 0.2927, 1.0044, 0.9505], ["H", "2i", 0.318, 0.1385, 0.5638], ["H", "2i", 0.3282, 0.498, 0.9444], ["H", "2i", 0.3162, 0.8911, 0.2626], ["H", "2i", 0.3108, 0.3237, 0.6043], ["H", "2i", 0.3275, 0.8421, 0.424], ["H", "2i", 0.3348, 0.2692, 0.7655], ["H", "2i", 0.3277, 0.313, 0.1468], ["H", "2i", 0.4332, 0.8704, 0.6923], ["H", "2i", 0.4245, 0.2241, 0.9674], ["O", "2i", 0.0693, 0.8336, 0.0744], ["N", "2i", 0.0133, 0.8066, 0.6273], ["N", "2i", 0.0966, 0.4464, 0.8534], ["N", "2i", 0.2061, 0.6196, 0.2973], ["N", "2i", 0.2178, 0.3641, 0.4033], ["N", "2i", 0.2222, 0.6796, 0.7935], ["N", "2i", 0.2303, 0.1127, 0.5123]], "relaxed_in": "r²SCAN+rVV10", "starting_structure": "a measured one from the Crystallography Open Database"}, "values": {"refractive_index_at_long_wavelengths": 1.77, "electronic_permittivity": 3.14, "refractive_index_at_589_nm": 1.82, "refractive_index_at_589_nm_by_polarisation": {"at 47° from a": 1.61, "at 48° from b": 1.87, "at 41° from c": 1.95}, "birefringence_at_long_wavelengths": 0.292, "birefringence_at_589_nm": 0.34, "abbe_number": 23, "onset_of_direct_absorption_at_1_per_μm_eV": 4.26, "onset_above_band_gap_eV": 0.13, "onset_of_direct_absorption_at_10_per_μm_eV": 4.29, "direct_absorption_at_589_nm_per_μm": 0, "efficiency_of_an_ideal_solar_cell_0.5_μm_thick_by_direct_absorption_percent": 0.0}, "ground_state": {"method": "r²SCAN+rVV10", "program": "dft", "energy_above_hull_meV_per_atom": 197, "magnetic_order": "none"}, "notes_on_the_results": {"notes": ["Every transition is moved up by 0.78 eV, which makes the least direct gap 4.26 eV, as in HSE06. The band gap in HSE06 is 4.13 eV, and without phonons nothing is absorbed between the two.", "The transition across r²SCAN+rVV10's least direct gap, at the zone-boundary point k = (0.5, 0.5, 0.5), is forbidden or nearly so: its Kane energy 2|p|²/m is under 0.01 eV. The first transition at that point whose mean Kane energy is 1 eV or more lies 0.16 eV higher. But absorption is strong just above that gap, so the transition across the least direct gap doesn't describe the edge.", "Some polarisation reaches 1 per μm at 4.26 eV, and at 4.43 eV all of them do, a spread of 0.18 eV. The first polarisation lies at 36° from a and the last at 49° from a, 85° apart.", "Up to 11 eV, the mean ε₂, smoothed by 0.1 eV, has 5 peaks, of which the lowest in energy and the most prominent are 3.6 at 4.5 eV, 3.3 at 5.3 eV, 2.2 at 6.2 eV and 2.5 at 7.0 eV."]}, "run_times": {"this_property": ["HSE06 single point with band energies (72 atoms, 12 k-points, bands at 4 k-points): 57 s on 32 vCPUs (AMD EPYC).", "r²SCAN+rVV10 single point with independent-particle optics (72 atoms, 40 k-points, 20-point k-mesh for the optics, 262 bands, k·p interpolation between the k-points): 27 s on 16 vCPUs (AMD EPYC).", "r²SCAN+rVV10 single point with independent-particle optics (72 atoms, 40 k-points, 1 k-point for the optics, 97 empty bands): 25 s on 16 vCPUs (AMD EPYC).", "Together these used 44 vCPU-minutes."]}}